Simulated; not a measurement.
{"formula": "SrPt2As2", "space_group": "P4/nmm", "property": "relaxed structure and formation energy", "method": {"name": "r²SCAN", "program": "our DFT code", "known_error": "On compounds other than oxides and halides in our tests, it missed measured formation enthalpies by 0.06 eV per atom and volumes by 1.6% on average. Its competing phases and elements may have used any of our builds. Put on one zero, their energies agreed within 0.13 meV per atom in nine of ten, but about one magnetic run in fifty ended in another state."}, "notes": ["A learned potential took the relaxation's first steps, and DFT finished it. No distortion of lower symmetry was looked for, except any that an order of spins or orbitals brings, so the crystal may be unstable against one.", "The values with spin–orbit coupling rest on a further run, with no atom moved. All the others leave it out. In our tests on six compounds, our DFT code and VASP differed by 0.01 eV per atom on average in the coupling's effect on the formation energy.", "The hull is built from a list of measured and predicted phases of these elements, in the same method. Most of those were relaxed by a learned potential and then loosely by DFT, which in a few left the potential's cell as it was.", "In our tests the cohesive energies of 22 transition metals missed by 0.4 eV per atom on average, and a compound carries its elements' errors in proportion.", "The states at the Fermi level are averaged over about 0.1 eV.", "A label such as Pt1 counts that element's sites, in the structure's order.", "The formation energy is relative to fcc Sr (ferromagnetic in r²SCAN, unlike the real metal; the moments lower that metal by about 8 meV per Sr atom), fcc Pt and black As (not its usual form).", "A real form can lie above another if it is made at high pressure or temperature. DFT can also misrank two forms, as r²SCAN puts rutile above anatase, and hcp Co above bcc."], "values": {"formation_energy_eV_per_atom": -0.839, "energy_above_hull_meV_per_atom": 81, "cohesive_energy_eV_per_atom": 4.62, "band_gap_eV": 0.0, "states_at_fermi_level_per_eV_per_atom": 0.61, "unenhanced_sommerfeld_coefficient_mJ_per_K2_per_mol_of_atoms": 1.44, "density_g_per_cm3": 10.4, "volume_Å3_per_atom": 20.03, "magnetic_order": "none", "formation_energy_with_spin_orbit_eV_per_atom": -0.819, "band_gap_with_spin_orbit_eV": 0.0, "states_at_fermi_level_with_spin_orbit_per_eV_per_atom": 0.59, "dimensions_of_bonding": 3, "is_polar": false, "nearest_neighbours_Å": {"Pt–As": 2.51, "Sr–As": 3.33}, "neighbours": {"Sr": "8 As (4 at 3.33 and 4 at 3.41 Å) and 8 Pt (4 at 3.35 and 4 at 3.44 Å) [1 more As at 3.74 Å]", "Pt1": "4 As at 2.58 Å, 4 Pt at 3.19 Å and 4 Sr at 3.35 Å [PtAs₄ tetrahedron, angles 104 to 122°]", "Pt2": "5 As (1 at 2.51 and 4 at 2.53 Å) [distorted PtAs₅ square pyramid]", "As1": "4 Pt at 2.53 Å and 4 Sr at 3.33 Å", "As2": "5 Pt (1 at 2.51 and 4 at 2.58 Å) and 4 Sr at 3.41 Å"}, "lowest_mixture_of_other_formulas": [{"formula": "SrPt4As6", "space_group": "C2/c", "share_of_atoms": 0.467, "formation_energy_eV_per_atom": -0.769, "structure_is_from": "the Materials Project"}, {"formula": "SrPtAs", "space_group": "I4_1md", "share_of_atoms": 0.4, "formation_energy_eV_per_atom": -1.164, "structure_is_from": "Alexandria"}, {"formula": "Sr2Pt8As", "space_group": "Amm2", "share_of_atoms": 0.133, "formation_energy_eV_per_atom": -0.712, "structure_is_by_analogy": true}], "energy_above_that_mixture_meV_per_atom": 81}, "measured": ["Measured: band gap 0 eV (CaBe2Ge2 type, a metal, no gap)."], "structure": {"origin_choice": 2, "cell": {"a": 4.509, "c": 9.853}, "sites": [["Sr", "2c", 0.25, 0.25, 0.2517], ["Pt", "2a", 0.75, 0.25, 0], ["Pt", "2c", 0.25, 0.25, 0.6174], ["As", "2b", 0.75, 0.25, 0.5], ["As", "2c", 0.25, 0.25, 0.8723]], "relaxed_in": "r²SCAN", "before_relaxation": {"source": "a calculated one from the Materials Project", "space_group": "P4/nmm", "origin_choice": 2, "cell": {"a": 4.543, "c": 9.994}, "sites": [["Sr", "2c", 0.25, 0.25, 0.2519], ["Pt", "2a", 0.75, 0.25, 0], ["Pt", "2c", 0.25, 0.25, 0.6184], ["As", "2b", 0.75, 0.25, 0.5], ["As", "2c", 0.25, 0.25, 0.8715]]}}, "notes_on_the_results": {"notes": ["Through its 8 As, Sr shares faces with 4 Sr and 5 Pt, edges with 4 Sr and 4 Pt, and corners with 4 Sr and 12 Pt. Through its 4 As, Pt1 shares edges with 4 Sr and 4 Pt, and corners with 8 Sr and 8 Pt (Pt–As–Pt 119 to 122°). Through its 5 As, Pt2 shares faces with 5 Sr, edges with 4 Pt, and corners with 4 Sr and 8 Pt (Pt–As–Pt 119 to 126°).", "Another structure of this formula, one from the Materials Project in space group P2_1/c, lies 15 meV per atom below the crystal. That structure has a formation energy of −0.853 eV per atom and 20.0 Å³ per atom, and is listed with 20 atoms in its primitive cell. On its own mesh of k-points, that structure's gap is zero in r²SCAN. The Materials Project or the COD lists a sample in that space group.", "The relaxed crystal is itself among the listed phases, one from the Materials Project, and the Materials Project or the COD lists a sample in its space group.", "No lower state came from starting with parallel or opposed spins."]}, "run_times": {"relaxation_and_ground_state": ["The learned potential PET-MAD, first guess at the structure, which DFT may not use (10 atoms): 11 s on 4 vCPUs (Intel Xeon).", "Our DFT code, r²SCAN single point, 10 runs (10 atoms): from 11 s (75 k-points, spin-polarised) to 31 s (192 k-points, spin-polarised, light settings) on 4 vCPUs (AMD EPYC), summing to 2.9 min.", "Our DFT code, r²SCAN single point, 3 runs (20 atoms, spin-polarised, light settings): from 10 s (98 k-points) to 19 s (128 k-points) on 16 vCPUs (AMD EPYC), summing to 45 s.", "Our DFT code, r²SCAN relaxation (10 atoms, 196 k-points, 6 steps): 12 s on 16 vCPUs (AMD EPYC).", "Our DFT code, r²SCAN single point with band energies (10 atoms, 216 k-points, bands at 115 k-points): 8 s on 16 vCPUs (AMD EPYC).", "Our DFT code, r²SCAN single point with density of states (10 atoms, 147 k-points, 1,176-point k-mesh for the density of states): 8 s on 16 vCPUs (AMD EPYC).", "Our DFT code, r²SCAN+SOC single point with density of states (10 atoms, 147 k-points, 1,176-point k-mesh for the density of states): 28 s on 16 vCPUs (AMD EPYC).", "Together these used 39 vCPU-minutes."]}}